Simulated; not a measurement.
{"formula": "V3Co20B6", "space_group": "Fm-3m", "property": "orbital make-up of the electronic states", "method": {"name": "r²SCAN, with Löwdin's projections of the states", "program": "our DFT code", "known_error": "In our tests on 61 crystals, our DFT code and VASP agreed within 0.05 eV on a centre and 1 point on a share nine times in ten, but another choice of orbitals often changes a share by 10 to 60% of itself, and typically moves a centre by 0.1 eV, or by 0.3 for an early metal's d and 0.7 for a metal's p."}, "notes": ["Our DFT code projects the states on free atoms' orbitals, made orthogonal by Löwdin's method, and our own script averages over energy, so counts and shares are approximate.", "A shell's centre is the mean energy of the middle 80% of its filled states, over all its element's atoms, and its marks are the means around their 10% and 90% points. Its count includes its share of the bonds, so a formally empty shell has one too.", "Energies are from the Fermi level, and states are counted down to −12 eV, or −17 for V 3d and B 2p. A shell may have gaps between its marks, so its centre is a mean and needn't be a level. Weight in a distant band can pull a mark far out, and the centre too.", "Densities of states are of both spins, and are converged to about 5%, except beside narrow peaks and in dips. Those at the Fermi level are averaged over about 0.1 eV, so beside a steep edge they take in its tail.", "The rest of the states lies in shells that aren't named, such as most elements' outer s, or in no orbital, as between the atoms. Most metals' empty p shells aren't projected on, so their neighbours' counts and shares take in part of that weight.", "The remaining notes are on the crystal's structure and ground state.", "r²SCAN puts the magnetic metals Cr, Fe and Co too low in energy beside many of their compounds, so one that has been made can seem unstable, most of all where that element is among its competing phases.", "r²SCAN can give a metal moments that are too large, or that the real one lacks, and can choose the wrong order."], "values": {"filled_shells": {"V 3d": {"electrons_per_atom": 3.9, "centre_eV": -2.55, "lower_mark_eV": -4.8, "upper_mark_eV": -0.5}, "Co 3d": {"electrons_per_atom": 7.8, "centre_eV": -2.59, "lower_mark_eV": -4.8, "upper_mark_eV": -0.7}, "B 2p": {"electrons_per_atom": 2.9, "centre_eV": -4.71, "lower_mark_eV": -6.8, "upper_mark_eV": -1.9}}, "states_at_the_fermi_level_per_eV_per_atom": 0.79, "mean_states_per_eV_per_atom_in_ranges_from_the_fermi_level": {"−1.5 to 0 eV": 1.01, "−0.3 to 0 eV": 0.83, "0 to 0.3 eV": 0.69, "0 to 1.5 eV": 0.95}, "shares_at_the_fermi_level_percent": {"Co 3d": 78, "V 3d": 11, "B 2p": 4, "the rest": 7}, "states_at_the_fermi_level_per_eV_per_atom_of_its_element": {"V 3d": 0.82, "Co 3d": 0.9, "B 2p": 0.16}}, "structure": {"cell": {"a": 10.376}, "sites": [["V", "4a", 0, 0, 0], ["V", "8c", 0.25, 0.25, 0.25], ["Co", "32f", 0.3804, 0.3804, 0.3804], ["Co", "48h", 0, 0.1717, 0.1717], ["B", "24e", 0.2723, 0, 0]], "relaxed_in": "r²SCAN", "starting_structure": "a calculated one from the Materials Project"}, "ground_state": {"method": "r²SCAN", "program": "our DFT code", "energy_above_hull_meV_per_atom": 66, "magnetic_order": "ferrimagnetic"}, "notes_on_the_results": {"notes": ["Within 1.5 eV of the Fermi level the density of states, per eV and atom and averaged over about 0.1 eV, is highest (1.67) at the lower end of that range. Within 1.5 eV of the Fermi level it is lowest (0.57) at +0.60 eV."]}, "run_times": {"this_property": ["Our DFT code, r²SCAN single point with density of states (29 atoms, 6×6×6 k-mesh, 11×11×11 k-mesh for the density of states, spin-polarised): 92 s on 16 vCPUs (AMD EPYC)."]}}